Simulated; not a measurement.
{"formula": "C5H10N2S5", "space_group": "P-1", "property": "band gap", "method": {"name": "HSE06, without phonons or spin–orbit coupling, but for the values that name the coupling", "program": "dft", "known_error": "In our tests on crystals of molecules or rare-gas atoms, HSE06's gap was 2 to 4.6 eV narrower than our G₀W₀'s and 3.8 narrower than one measured band gap, though 0.3 above one edge of absorption."}, "notes": ["Coordinates of k are in the reciprocal axes of the conventional cell."], "values": {"band_gap_eV": 4.08, "gap_type": "indirect, but nearly direct", "valence_top_at": "zone-boundary point k = (0, 0, 0.5)", "conduction_bottom_at": "zone-boundary point k = (0.5, 0, −0.5)", "least_direct_gap_eV": 4.11, "least_direct_gap_at": "zone-boundary point k = (0.5, 0, −0.5)", "band_gap_with_spin_orbit_eV": 4.07}, "structure": {"cell": {"a": 7.094, "b": 7.627, "c": 10.172, "alpha": 101.81, "beta": 97.39, "gamma": 102.63}, "sites": [["C", "2i", 0.0303, 0.1898, 0.2291], ["C", "2i", 0.1594, 0.3296, 0.79], ["C", "2i", 0.1904, 0.6932, 0.2674], ["C", "2i", 0.3109, 0.8712, 0.6592], ["C", "2i", 0.324, 0.2519, 0.1263], ["H", "2i", 0.0039, 0.6557, 0.3972], ["H", "2i", 0.0305, 0.2483, 0.0435], ["H", "2i", 0.1446, 0.1936, 0.8125], ["H", "2i", 0.1824, 0.4351, 0.8851], ["H", "2i", 0.2224, 0.9454, 0.6065], ["H", "2i", 0.2846, 0.3595, 0.7394], ["H", "2i", 0.3562, 0.1162, 0.1123], ["H", "2i", 0.3626, 0.3124, 0.0424], ["H", "2i", 0.4095, 0.3411, 0.2229], ["H", "2i", 0.4659, 0.9452, 0.686], ["N", "2i", 0.015, 0.6686, 0.3004], ["N", "2i", 0.1162, 0.2323, 0.1269], ["S", "2i", 0.1462, 0.1656, 0.3745], ["S", "2i", 0.2302, 0.8474, 0.8151], ["S", "2i", 0.2505, 0.7279, 0.1193], ["S", "2i", 0.283, 0.6385, 0.555], ["S", "2i", 0.3926, 0.6911, 0.3873]], "relaxed_in": "r²SCAN+rVV10", "starting_structure": "a measured one from the Crystallography Open Database"}, "ground_state": {"method": "r²SCAN+rVV10", "program": "dft", "energy_above_hull_meV_per_atom": 148, "band_gap_eV": 3.24, "magnetic_order": "none"}, "notes_on_the_results": {"notes": ["The gap with spin–orbit coupling is HSE06's, less the 0.01 eV that the coupling takes from the gap in r²SCAN on this structure.", "The remaining notes are on the crystal's structure and ground state.", "Its volume ends 5% smaller than in the measured structure from which it began. The calculation leaves out thermal and zero-point expansion."]}, "run_times": {"this_property": ["HSE06 single point with band energies (44 atoms, 12 k-points, bands at 7 k-points): 22 s on 16 vCPUs (AMD EPYC).", "r²SCAN single point, 2 runs (44 atoms): 7 s (24 k-points) and 16 s (96 k-points) on 16 vCPUs (AMD EPYC).", "r²SCAN single point with band energies, 3 runs (44 atoms, 24 k-points): from 8 s (bands at 15 k-points) to 14 s (bands at 93 k-points) on 16 vCPUs (AMD EPYC), summing to 34 s.", "r²SCAN+SOC single point with band energies (44 atoms, 24 k-points, with a search for the band edges over many further k-points): 19 s on 16 vCPUs (AMD EPYC).", "Together these used 26 vCPU-minutes.", "Of these, the runs added for a study of the band edges with spin–orbit coupling (methods run: r²SCAN, r²SCAN+SOC) used 20 vCPU-minutes.", "A calculation may also rest on runs that weren't added for it."]}}